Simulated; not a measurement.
{"material": "rock-salt MgO with 8 Be for Mg in 16 formula units, with its cations in a quasi-random order, stress-free", "wanted": "its permittivity, soft modes and gap, as a capacitor's dielectric", "series": ["rock-salt MgO with n times 1 Be for Mg, with its cations in a quasi-random order, stress-free: the share changes", "rock-salt MgO with 8 M for Mg in 16 formula units, with its cations in a quasi-random order, stress-free: M changes", "rock-salt MO with 8 Be for M in 16 formula units, with its cations in a quasi-random order, stress-free: M changes"], "method": "Plane-wave PAW DFT in VASP 6.6.1 (a patched build, r10 and r13), at 0 K and without spin, in a neutral periodic cell, Mg₈Be₈O₁₆. It has a cutoff of 600 eV, mostly the GW potentials, a correction for Pulay stress, and 16 k-points, moved a quarter of a step off Γ. Its cations' order is the one in that cell whose pair correlations are nearest to a random alloy's. The learned potential PET-MAD searched for distortions from 198 shaken starts, and PBEsol relaxed its lowest 4 minima and went on from the lowest. As each Be can leave its site in many ways, the stress-free cell at first had three searches, of which a later one replaced the first only if PBEsol put it 3 meV per formula unit lower. As the cell repeats, its added Be atoms form an endless network of sites under 4 Å apart. Each functional relaxed the atoms and the lattice itself, and went on downhill wherever a vibration at Γ was unstable, alone or with a strain, whose stiffness was taken from the learned potential. So only distortions with this cell's period were tried. PBEsol then relaxed the cell again from the lowest minimum of at least eight more searches, each four times as long as the first and from another seed. The other functionals relaxed PBEsol's lowest too, and each kept its own lowest. Lower forms may remain. Force constants are by central differences: along all 93 directions in PBEsol, and along the soft and polar ones (11 in r²SCAN+rVV10 and 11 in the LDA) in the others, with PBEsol's between the rest. Optical permittivities and Born charges are by perturbation theory, which VASP doesn't have for meta-GGAs. So each permittivity that is labelled r²SCAN+rVV10 has that functional's structure and forces, but PBEsol's optical part and Born charges on that structure. For fields of 1 MV/cm, the atoms are relaxed at fixed strain under the field's forces on their zero-field Born charges, with the symmetry that the field leaves. Gaps are on a finer mesh through Γ. A hybrid's is for the r²SCAN+rVV10 structure, as PBEsol's gap there plus the hybrid's change from it on a coarse mesh. The dielectric-dependent hybrid is PBE0 with its share of exact exchange set to 1 over PBEsol's mean optical permittivity there.", "definitions": "Permittivities are relative and at fixed strain, for one domain with classical ions at 0 K, and have no part from moving walls, hopping defects or carriers. a, b and c are the conventional axes of the ideal rock-salt structure, as this cell deforms them. Where it shears them, values along a, b and c are along the three perpendicular directions that lie nearest to them. A mean is a third of the trace. A numerical range is for every force constant being 0.1 eV/Å² stiffer or softer, and a permittivity is given as over a value where a direction that carries a dipole is too flat to resolve. The permittivity between two fields is the change in electric displacement over the change in field, each applied to the relaxed cell. An axis's soft mode is the lowest transverse vibration that gives at least a tenth of the ions' permittivity along it, or else the one that gives most. Where several give about a tenth, a slight change in the forces can change which that is. A negative frequency is an imaginary one. A polar distortion is one that allows a polarisation which the ions on their ideal sites wouldn't, and may be only a dopant's off-centring. Shifts are from the nearest ideal sites, less the anions' mean shift. Their polarisation has no part from the electrons, and includes that of the atoms that move around a dopant or vacancy, which isn't ferroelectricity. Space groups hold within 0.012 Å, and coordinations are Hoppe's effective ones. A cell's framework is the bonds of the cations on Mg's sites, up to 1.3 times each one's mean length. The cell counts as its phase while it keeps most of the ideal framework's bonds, gains few others, and keeps roughly its shape, so it may be tilted, distorted, or rebuilt around a dopant.", "known_errors": ["Against measurements, where the first method is judged by marks that were set beforehand. In these checks alone, a cell with any polar distortion counts as having a 1/ε of 0, since none of the measured crystals is ferroelectric.", "1/ε of rock-salt oxides at room temperature, in r²SCAN+rVV10, PBEsol and the LDA: 4 values are off by a mean 20%, 32% and 29%, or with signs −18%, −32% and −27% (mark 20%). That passes.", "1/ε between undoped oxides or their axes, in r²SCAN+rVV10, PBEsol and the LDA: 20 changes are off by 23%, 24% and 26% of their mean size (mark 50%); the sign is right in 20, 20 and 20 of 20 (mark 80%). That passes. Scored again afterwards, with each polar cell's own permittivity: 20 changes are off by 24%, 26% and 26% of their mean size; the sign is right in 20, 19 and 20 of 20.", "1/ε with doping or alloying, in rutile, perovskites and MgO, where Al in rutile has only a sign, in r²SCAN+rVV10, PBEsol and the LDA: 7 changes are off by 132%, 122% and 136% of their mean size (mark 50%); the sign is right in 8, 5 and 7 of 10 (mark 80%). That misses. Scored again afterwards, with each polar cell's own permittivity: 7 changes are off by 62%, 72% and 63% of their mean size; the sign is right in 8, 6 and 7 of 10.", "The permittivity in a field has no check against measurements for such oxides.", "Undoped oxides' soft modes at room temperature, in r²SCAN+rVV10, PBEsol and the LDA: 11 values are off by a mean 17%, 27% and 15%, or with signs −14%, −27% and −9% (mark 15%). That misses.", "Undoped oxides' lattice constants at room temperature, in r²SCAN+rVV10, PBEsol and the LDA: 12 values are off by a mean 0.2%, 0.3% and 1.2%, or with signs −0.2%, −0.3% and −1.2% (mark 0.5%). That passes.", "Undoped oxides' optical permittivity, which for the first method is PBEsol's on its structure, in r²SCAN+rVV10, PBEsol and the LDA: 7 values are off by a mean 15%, 16% and 15%, or with signs 15%, 16% and 15% (mark 10%). That misses.", "Undoped oxides' gaps, mostly optical ones, in HSE06, the dielectric-dependent hybrid, r²SCAN+rVV10, PBEsol and the LDA: 18 values are off by a mean 8%, 6%, 29%, 42% and 40%, or with signs −2.6%, 3.0%, −29%, −42% and −40% (mark 10%); 11 changes are off by 38%, 20%, 38%, 48% and 43% of their mean size (mark 50%); the sign is right in 10, 11, 10, 9 and 10 of 11 (mark 80%). That passes.", "Measured films of about Mg₁₃Be₃O₁₆ have a permittivity of 18 (Lee and others), nearly twice MgO's, which this method misses: r²SCAN+rVV10 gives about 9.6, against MgO's 9.5.", "A finer k-mesh moved a soft mode's force constant by up to 0.1 eV/Å² in rutile, anatase and SrTiO₃, which is about 3% of a permittivity of 100, and 30% of one of 1,000. Equivalent axes can differ by as much. Four cases were repeated whole on finer meshes, which moved their gaps by under 1%.", "In the first 63 repeats in Quantum ESPRESSO, with other potentials, PBEsol's 1/ε differed by a median 3%. Soft crystals differed more: KTaO₃'s permittivity was about 330 here and 2,500 there, and BaO's 109 and 75.", "A doped cell is one arrangement, and not an average over them. So the arrangement, and the cell's shape, can decide the sign of a change, and of a trend with the share.", "The learned potential slightly favours polar forms. Of the first 135 cells that were searched again from another seed, two ended lower, by 1 and 4 meV per formula unit. "], "doubts": ["Some of these results are doubtful; see the notes after them."], "static_permittivity_along_a_b_c": {"r²SCAN+rVV10": [9.09, 9.39, 8.37], "PBEsol": [9.53, 9.74, 8.82], "LDA": [9.17, 9.47, 8.6]}, "mean_static_permittivity": {"r²SCAN+rVV10": 8.95, "PBEsol": 9.36, "LDA": 9.08}, "principal_static_permittivities": {"r²SCAN+rVV10": [8.05, 9.08, 9.72], "PBEsol": [8.33, 9.45, 10.3], "LDA": [8.02, 9.04, 10.2]}, "optical_permittivity_along_a_b_c": {"PBEsol on the r²SCAN+rVV10 structure": [3.07, 3.08, 3.04], "PBEsol": [3.08, 3.09, 3.05], "LDA": [3.05, 3.06, 3.02]}, "along b (the most polarisable axis in PBEsol)": {"static_permittivity's_numerical_range": {"r²SCAN+rVV10": [9.25, 9.55], "PBEsol": [9.55, 9.97], "LDA": [9.28, 9.71]}, "permittivity_between_fields_of_±1_MV_per_cm": {"r²SCAN+rVV10": 9.4, "PBEsol": 9.75, "LDA": 9.47}, "polarisation_gained_in_each_field_uC_per_cm2": {"r²SCAN+rVV10": [0.74, 0.75], "PBEsol": [0.77, 0.78], "LDA": [0.75, 0.75]}, "energy_stored_in_each_field_J_per_cm3": {"r²SCAN+rVV10": [0.37, 0.37], "PBEsol": [0.39, 0.39], "LDA": [0.38, 0.37]}}, "soft_mode_along_a_b_c_per_cm": {"r²SCAN+rVV10": [188, 164, 509], "PBEsol": [179, 120, 216], "LDA": [186, 120, 120]}, "its_share_of_the_ions'_permittivity": {"r²SCAN+rVV10": [0.14, 0.08, 0.06], "PBEsol": [0.16, 0.1, 0.06], "LDA": [0.14, 0.13, 0.07]}, "the_cell's_lowest_and_highest_optical_vibration_per_cm": {"PBEsol": [120, 1076]}, "gap_eV": {"r²SCAN+rVV10": 5.13, "PBEsol": 4.3, "LDA": 4.52, "HSE06": 6.22, "dielectric-dependent hybrid": 7.71}, "dielectric-dependent_hybrid's_share_of_exact_exchange": 0.326, "space_group": {"r²SCAN+rVV10": "P1, whose arrangement is itself polar", "PBEsol": "P1, whose arrangement is itself polar", "LDA": "P1, whose arrangement is itself polar"}, "a_b_c_A": {"r²SCAN+rVV10": [4.29, 3.944, 4.246], "PBEsol": [4.314, 3.956, 4.262], "LDA": [4.263, 3.913, 4.213]}, "angles_deg": {"r²SCAN+rVV10": [86.5, 88.5, 87.8], "PBEsol": [86.5, 88.6, 87.8], "LDA": [86.5, 88.6, 87.8]}, "volume_per_formula_unit_A3": {"r²SCAN+rVV10": 17.91, "PBEsol": 18.13, "LDA": 17.52}, "mean_polar_shift_of_Mg_along_a_b_c_A": {"r²SCAN+rVV10": [-0.049, -0.081, -0.084], "PBEsol": [-0.045, -0.081, -0.082], "LDA": [-0.047, -0.079, -0.08]}, "polarisation_of_the_ions'_shifts_by_formal_charges_uC_per_cm2": {"r²SCAN+rVV10": 40.5, "PBEsol": 40.6, "LDA": 41.1}, "what_explains_them_in_r²SCAN+rVV10": {"by_element": {"Be": {"mean_bond_A": 1.621, "shortest_bond_A": 1.509, "coordination": 3.5, "largest_shift_A": 1.13, "mean_PBEsol_born_charge_along_a_b_c_e": [1.79, 1.78, 1.7]}, "Mg": {"mean_bond_A": 2.044, "shortest_bond_A": 1.909, "coordination": 5.1, "largest_shift_A": 0.59, "mean_PBEsol_born_charge_along_a_b_c_e": [1.98, 1.94, 1.99]}, "O": {"largest_shift_A": 1.33, "mean_PBEsol_born_charge_along_a_b_c_e": [-1.89, -1.86, -1.84]}}, "framework's_bonds": {"ideal": 96, "lost": 23, "new": 0}, "valence_edge": {"over_the_mean_potential_at_the_oxygen_cores_eV": 121.48, "elements'_shares": {"O": 0.96}}, "conduction_edge": {"over_the_mean_potential_at_the_oxygen_cores_eV": 126.6, "elements'_shares": {"O": 0.56, "Mg": 0.31, "Be": 0.13}}}, "changes": {"from": "rock-salt MgO, stress-free", "1000 over the mean static permittivity": {"r²SCAN+rVV10": 6.0, "PBEsol": 7.7, "LDA": 3.8, "methods_agree_on_the_sign": "yes"}, "the permittivity between fields of ±1 MV/cm along the most polarisable axis": {"r²SCAN+rVV10": -0.07, "PBEsol": -0.35, "LDA": 0.07, "methods_agree_on_the_sign": "too close to tell"}, "the gap, in eV": {"r²SCAN+rVV10": -0.62, "PBEsol": -0.35, "LDA": -0.52, "HSE06": -0.44, "dielectric-dependent hybrid": -0.4, "methods_agree_on_the_sign": "yes"}}, "r²SCAN+rVV10_structure": {"cell_A": [[4.419, 4.144, 4.421], [4.315, 3.894, -4.067], [-4.263, 3.738, -4.175]], "fractional_positions": {"Be": "0.3671 0.9412 0.8128; 0.8896 0.1378 0.9600; 0.1387 0.7076 0.7777; 0.8944 0.5854 0.4175; 0.3234 0.4512 0.2412; 0.7572 0.5630 0.7044; 0.6353 0.5202 0.0241; 0.8705 0.7586 0.9836", "Mg": "0.0181 0.1775 0.3355; 0.2014 0.2937 0.9631; 0.4534 0.2680 0.7410; 0.1700 0.7367 0.4304; 0.5524 0.9676 0.5541; 0.6985 0.0089 0.2388; 0.7619 0.2334 0.5347; 0.4155 0.7810 0.2046", "O": "0.9790 0.9519 0.5335; 0.9049 0.3188 0.7838; 0.0984 0.5980 0.9960; 0.4243 0.0334 0.9905; 0.1494 0.9941 0.2015; 0.4213 0.5149 0.4384; 0.8968 0.7517 0.2196; 0.1670 0.5128 0.6762; 0.3044 0.1128 0.5773; 0.4819 0.2225 0.2837; 0.7595 0.0292 0.7992; 0.6894 0.6704 0.8482; 0.3759 0.7079 0.9255; 0.7972 0.4405 0.3120; 0.7062 0.2692 0.0223; 0.6973 0.7402 0.4687"}}, "notes_on_the_results": {"doubts": ["From some starts the learned potential relaxed the rock-salt cell into another structure, which it put about 102 meV per formula unit lower, so that cell is probably only metastable.", "The rock-salt cell is far from the ideal phase, since no element of its cations has a mean coordination of over 5.1."]}, "run_times": ["a search with the learned potential PET-MAD, 5 runs (8 to 32 atoms): 26 to 412 s each on 16 vCPUs (AMD EPYC).", "a search with the learned potential PET-MAD, 25 runs (32 atoms): 139 to 512 s each on 32 vCPUs (AMD EPYC, Intel Xeon).", "PBEsol relaxation in VASP, 29 runs (32 atoms): 30 to 897 s each on 32 vCPUs (AMD EPYC, Intel Xeon).", "PBEsol forces on displaced atoms in VASP, 28 runs (32 atoms): 316 to 758 s each on 32 vCPUs (AMD EPYC, Intel Xeon).", "r²SCAN+rVV10 relaxation in VASP, 11 runs (32 atoms): 139 to 596 s each on 32 vCPUs (AMD EPYC, Intel Xeon).", "PBEsol permittivity and Born charges by perturbation theory in VASP, 4 runs (32 atoms): 217 to 384 s each on 32 vCPUs (AMD EPYC, Intel Xeon).", "r²SCAN+rVV10 forces on displaced atoms in VASP, 16 runs (32 atoms): 265 to 561 s each on 32 vCPUs (AMD EPYC, Intel Xeon).", "LDA relaxation in VASP, 11 runs (32 atoms): 38 to 186 s each on 32 vCPUs (AMD EPYC, Intel Xeon).", "LDA forces on displaced atoms in VASP, 6 runs (32 atoms): 179 to 379 s each on 32 vCPUs (AMD EPYC).", "r²SCAN+rVV10 relaxation under constant forces in VASP, 4 runs (32 atoms): 366 to 527 s each on 32 vCPUs (AMD EPYC, Intel Xeon).", "PBEsol relaxation under constant forces in VASP, 4 runs (32 atoms): 61 to 132 s each on 32 vCPUs (AMD EPYC, Intel Xeon).", "LDA permittivity and Born charges by perturbation theory in VASP, 2 runs (32 atoms): 242 to 350 s each on 32 vCPUs (AMD EPYC).", "LDA relaxation under constant forces in VASP, 4 runs (32 atoms): 50 to 116 s each on 32 vCPUs (AMD EPYC, Intel Xeon).", "r²SCAN+rVV10 levels on a fine mesh in VASP (32 atoms): 143 s on 32 vCPUs (AMD EPYC).", "PBEsol levels on a fine mesh in VASP, 3 runs (32 atoms): 66 to 125 s each on 32 vCPUs (AMD EPYC, Intel Xeon).", "LDA levels on a fine mesh in VASP (32 atoms): 65 s on 32 vCPUs (Intel Xeon).", "HSE06 single point in VASP, 4 runs (8 to 32 atoms): 30 to 638 s each on 32 vCPUs (AMD EPYC).", "dielectric-dependent hybrid single point in VASP (32 atoms): 346 s on 32 vCPUs (Intel Xeon).", "a relaxation with the learned potential PET-MAD (32 atoms): 39 s on 8 vCPUs (Intel Xeon).", "PBEsol relaxation in VASP, 4 runs (8 to 16 atoms): 9 to 29 s each on 16 vCPUs (AMD EPYC, Intel Xeon).", "PBEsol forces on displaced atoms in VASP (16 atoms): 86 s on 16 vCPUs (AMD EPYC).", "r²SCAN+rVV10 relaxation in VASP, 2 runs (8 to 16 atoms): 57 to 439 s each on 16 vCPUs (AMD EPYC, Intel Xeon).", "PBEsol permittivity and Born charges by perturbation theory in VASP (16 atoms): 111 s on 16 vCPUs (Intel Xeon).", "r²SCAN+rVV10 forces on displaced atoms in VASP (16 atoms): 383 s on 16 vCPUs (AMD EPYC).", "LDA relaxation in VASP, 2 runs (8 to 16 atoms): 5 to 36 s each on 16 vCPUs (Intel Xeon).", "LDA forces on displaced atoms in VASP (16 atoms): 42 s on 16 vCPUs (AMD EPYC).", "PBEsol levels on a fine mesh in VASP, 2 runs (8 to 16 atoms): 25 to 38 s each on 16 vCPUs (AMD EPYC, Intel Xeon)."]}